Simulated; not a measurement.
{"formula": "ScSeO4", "space_group": "Pc", "property": "relaxed structure and formation energy", "method": {"name": "r²SCAN", "program": "dft", "known_error": "On oxides and halides in our tests, it missed measured formation enthalpies by 0.07 eV per atom and volumes by 1% on average. Its competing phases and elements may have used any of our builds. Put on one zero, their energies agreed within 0.13 meV per atom in nine of ten, but about one magnetic run in fifty ended in another state."}, "notes": ["A learned potential took the relaxation's first steps, and DFT finished it. No distortion of lower symmetry was looked for, except any that an order of spins or orbitals brings, so the crystal may be unstable against one.", "The hull is built from a list of measured and predicted phases of these elements, in the same method. Most of those were relaxed by a learned potential and then loosely by DFT, which in a few left the potential's cell as it was.", "In our tests the cohesive energies of 22 transition metals missed by 0.4 eV per atom on average, and a compound carries its elements' errors in proportion.", "A label such as Sc1 counts that element's sites, in the structure's order.", "The formation energy is relative to hcp Sc (ferromagnetic in r²SCAN, unlike the real metal; the moments lower that metal by about 40 meV per Sc atom), trigonal Se and O₂ molecules.", "Our list of phases has no other structure of this formula, so none was compared.", "The gap in r²SCAN is typically 20 to 30% too narrow, by our tests."], "structure": {"cell": {"a": 5.208, "b": 9.926, "c": 7.445, "beta": 118.58}, "sites": [["Sc", "2a", 0, 0.1622, 0], ["Sc", "2a", 0.3485, 0.3279, 0.7593], ["Se", "2a", 0.4859, 0.0722, 0.5124], ["Se", "2a", 0.8479, 0.4141, 0.2664], ["O", "2a", -0.0009, 0.307, 0.4549], ["O", "2a", 0.0689, 0.4608, 0.8045], ["O", "2a", 0.246, 0.1877, 0.8805], ["O", "2a", 0.3445, 0.1587, 0.2919], ["O", "2a", 0.532, 0.4692, 0.229], ["O", "2a", 0.6233, 0.2039, 0.6926], ["O", "2a", 0.789, 0.333, 0.0521], ["O", "2a", 0.7976, 0.0096, 0.5273]], "relaxed_in": "r²SCAN", "before_relaxation": {"source": "a calculated one from the Alexandria database", "space_group": "Pc", "cell": {"a": 5.312, "b": 10.118, "c": 7.547, "beta": 118.81}, "sites": [["Sc", "2a", 0, 0.1626, 0], ["Sc", "2a", 0.3508, 0.3249, 0.7581], ["Se", "2a", 0.4916, 0.0681, 0.5107], ["Se", "2a", 0.8574, 0.415, 0.2643], ["O", "2a", 0.0043, 0.3076, 0.4538], ["O", "2a", 0.0879, 0.4652, 0.801], ["O", "2a", 0.2405, 0.1908, 0.88], ["O", "2a", 0.3442, 0.1546, 0.2894], ["O", "2a", 0.5456, 0.4739, 0.2261], ["O", "2a", 0.6199, 0.1992, 0.6937], ["O", "2a", 0.7906, 0.3302, 0.0492], ["O", "2a", 0.8055, 0.0099, 0.5259]]}}, "values": {"formation_energy_eV_per_atom": -1.97, "energy_above_hull_meV_per_atom": 109, "cohesive_energy_eV_per_atom": 4.96, "band_gap_eV": 3.76, "gap_is_direct": false, "least_direct_gap_eV": 3.83, "density_g_per_cm3": 3.69, "volume_Å3_per_atom": 14.08, "magnetic_order": "none", "dimensions_of_bonding": 3, "is_polar": true, "nearest_neighbours_Å": {"Se–O": 1.62, "Sc–O": 1.87}, "neighbours": {"Sc1": "5 O at 1.89 to 2.23 Å [ScO₅ trigonal bipyramid]", "Sc2": "6 O (1 at 1.87 and 5 at 2.11 to 2.29 Å) [ScO₆ octahedron, uneven bonds, angles 76 to 107°]", "Se1": "3 O (1 at 1.68, 1 at 1.69 and 1 at 1.76 Å) [SeO₃ trigonal pyramid]", "Se2": "4 O (1 at 1.62, 2 at 1.63 and 1 at 1.68 Å) [SeO₄ tetrahedron, angles 107 to 114°]", "O1, O2, O4, O5 and O8": "1 Se at 1.62 to 1.69 Å and 1 Sc at 2.05 to 2.29 Å (Se–O–Sc 132 to 160°)", "O3": "2 Sc at 1.87 and 1.89 Å (138° apart)", "O6 and O7": "1 Se at 1.68 to 1.76 Å and 2 Sc at 2.12 to 2.29 Å"}, "shortest_distances_of_other_pairs_Å": {"Sc–Sc": 3.41}, "lowest_mixture_of_other_formulas": [{"formula": "Sc2(SeO4)3", "space_group": "P2_1/c", "share_of_atoms": 0.354, "formation_energy_eV_per_atom": -1.654, "structure_is_from": "the Materials Project"}, {"formula": "Sc2O2(SeO3)", "space_group": "P2_1/c", "share_of_atoms": 0.333, "formation_energy_eV_per_atom": -2.751, "structure_is_from": "OQMD"}, {"formula": "Sc2(SeO3)2(SeO4)", "space_group": "P2_1/c", "share_of_atoms": 0.312, "formation_energy_eV_per_atom": -1.844, "structure_is_from": "the Materials Project"}], "energy_above_that_mixture_meV_per_atom": 109}, "notes_on_the_results": {"notes": ["Through its 5 O, Sc1 shares an edge with 1 Sc, and corners with 1 Sc (Sc–O–Sc 138°) and 4 Se. Through its 6 O, Sc2 shares an edge with 1 Sc, and corners with 1 Sc (Sc–O–Sc 138°) and 5 Se. Through its 3 O, Se1 shares corners with 4 Sc. Through its 4 O, Se2 shares corners with 5 Sc.", "No moments survive from a start with parallel spins.", "The band gap is indirect, from the zone-boundary point k = (0.5, 0.5, 0) to the zone-boundary point k = (0, 0.5, 0). The least direct gap lies at the zone-boundary point k = (0.5, 0.5, 0). Here k is in the reciprocal axes of the conventional cell."]}, "run_times": {"relaxation_and_ground_state": ["The learned potential PET-MAD, first guess at the structure, which DFT may not use (24 atoms): 19 s on 4 vCPUs (AMD EPYC).", "r²SCAN single point, 2 runs (24 atoms): 12 s (36 k-points, spin-polarised) and 13 s (120 k-points) on 16 vCPUs (AMD EPYC).", "r²SCAN relaxation (24 atoms, 36 k-points, 8 steps): 20 s on 16 vCPUs (AMD EPYC).", "r²SCAN single point with band energies, 2 runs (24 atoms, 36 k-points): 8 s (bands at 30 k-points) and 14 s (bands at 78 k-points) on 16 vCPUs (AMD EPYC).", "Together these used 19 vCPU-minutes."]}}